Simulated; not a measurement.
{"formula": "SrNb2O6", "space_group": "P2_1/c", "property": "point defect", "of": {"defect": "La on Sr's site"}, "method": {"name": "HSE06 supercell at one k-point, with the atoms held where r²SCAN left them after a search in PBEsol, and corrected for its size", "program": "VASP 6.6.1, with our DFT code for the band gap and the permittivities, and pydefect 0.10.1 for the correction", "known_error": "Twenty donors' levels were 0.13 eV from measured ones on average, but the eight deeper than 0.1 eV were 0.3 off and the worst 1.2."}, "notes": ["Charges from +1 to −1 were calculated, in a supercell of 72 atoms whose images lie 9.5 Å apart. There, at one mean-value k-point, away from Γ, VASP relaxed eight defect structures with PBEsol, and then, with r²SCAN, the best at each charge that the defect held. A relaxation stops, often at its first step in the second functional, once it is predicted to gain under 4 meV more in the first or 8 meV in the second, and that gain is counted. One that runs out of steps may have up to 50 meV left. The size correction (after Kumagai and Oba) uses a static permittivity of 16 to 51 by axis.", "Only the nearest neighbours are listed, so longer bonds may be left out.", "In such a compound of Nb, HSE06's gap may be too wide as well as too narrow, and the levels' depths err with it.", "The remaining notes are on the crystal's structure and ground state.", "In a wide-gap oxide of Ti, V, Nb, Ta, Mo or W, the gap in r²SCAN is typically 0 to 15% below the measured edge of absorption, by our tests."], "caution": "Some of these results are doubtful; see the notes after them.", "structure": {"cell": {"a": 7.717, "b": 5.601, "c": 11.046, "beta": 90.32}, "sites": [["Sr", "4e", 0.2499, 0.0352, 0.0391], ["Nb", "4e", 0.0122, 0.5258, 0.144], ["Nb", "4e", 0.4765, 0.0336, 0.3573], ["O", "4e", 0.0336, 0.7187, 0.9743], ["O", "4e", 0.0483, 0.6373, 0.712], ["O", "4e", 0.2486, 0.1408, 0.3711], ["O", "4e", 0.2508, 0.0328, 0.6462], ["O", "4e", 0.4491, 0.6421, 0.7129], ["O", "4e", 0.4668, 0.7195, 0.9743]], "relaxed_in": "r²SCAN", "starting_structure": "a measured one from the Crystallography Open Database"}, "values": {"host_band_gap_eV": 4.53, "stable_charges": [1, 0], "further_charges_may_be_stable": true, "transition_levels": [{"charges": "+1/0", "above_valence_band_eV": null, "below_conduction_band_eV": null}]}, "ground_state": {"method": "r²SCAN", "program": "our DFT code", "energy_above_hull_meV_per_atom": 0, "magnetic_order": "none"}, "notes_on_the_results": {"notes": ["VASP then ran HSE06 on two of the defect's structures and on the perfect cell, with the atoms held. Those are the states that were stable in r²SCAN or might become so, and the hybrid hasn't tested any other charge. The valence-band top is the perfect cell's highest level, moved by r²SCAN's step from its k-point to the true top, and the gap of 4.5 eV is HSE06's by our DFT code.", "A carrier is widely spread in the hybrid. In so small a cell its exchange with itself and the size correction then make its level too deep, so that isn't settled.", "As the Fermi level rises through the gap, the defect's charge goes from +1 to 0. (+1/0) isn't settled, and came out 4.32 eV above the valence-band top and 0.21 eV below the conduction-band bottom. No negative state was found to be stable in the gap (but no starting structure put a second electron into the first one's distortion).", "Counting from the valence-band top, the study from r²SCAN's energies, in the same gap, has (+1/0) at 4.25 eV. That study's energy at a charge of 0 isn't plain r²SCAN's, whose self-interaction tends to spread a carrier. The trapped electron's energy is taken from its orbital, as calculated in the same structure without that carrier. Not all of that study's levels are settled.", "At a charge of +1, it has 8 O at 2.47 to 2.58 Å, where Sr had 8 O at 2.54 to 2.69 Å. At a charge of 0, with one unpaired electron and 39% of the atoms' spin on one Nb, it has 8 O at 2.48 to 2.60 Å, where Sr had 8 O at 2.54 to 2.69 Å.", "At a charge of 0 a carrier has a wide orbital, which in so small a cell gains up to 0.14 eV too much by exchange with itself, so it may be bound that much less.", "Where La has a partly filled d or f shell, its levels are less sure, since its structures and spins are r²SCAN's, and a hybrid too can misplace such a shell. At a charge of −1 the extra electrons spread widely from each of the search's usual starting structures that settled in PBEsol, whose conduction band lies too low. So four distorted starting structures were relaxed again at a k-point where that band lies 0.07 eV higher. None gave a settled structure with those electrons localised in the gap. A DX centre isn't ruled out."]}, "run_times": {"this_property": ["Our DFT code, r²SCAN single point, 2 runs (36 atoms): 22 s (24 k-points) and 54 s (90 k-points) on 4 vCPUs (Intel Xeon 6975P-C).", "Our DFT code, HSE06 single point (36 atoms, 18 k-points): 1.7 min on 16 vCPUs (AMD EPYC 9R45).", "Our DFT code, r²SCAN single point with band energies (36 atoms, 48 k-points, bands at 4 k-points): 35 s on 4 vCPUs (Intel Xeon 6975P-C).", "Our DFT code, r²SCAN DFPT Γ-point phonons, permittivity and Born charges with their ground state (36 atoms, 24 k-points, further k-points of its own for the field's response): 7 s on one H100 GPU.", "pydefect, finite-size charge corrections, 13 runs: 2 to 4 s each on 4 vCPUs (AMD EPYC), summing to 34 s.", "Its runs, timed or not, include those on the perfect crystal, and the semilocal search for the defect's structures."]}}